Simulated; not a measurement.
{"formula": "HfFeIr4Zn2", "space_group": "P4/mmm", "property": "optical response and colour of a metal", "method": {"name": "r²SCAN", "program": "dft", "known_error": "In our tests on 21 metals, its reflectance near 633 nm missed the measured one by 4 percentage points in the median, but by 19 to 28 in copper, TiN and AuAl₂, and in an earlier test by 38 in VN."}, "notes": ["The spectrum is that of independent particles, without local fields or spin–orbit coupling. The free electrons' damping isn't calculated, but taken as 0.1 eV. The transitions between bands are smeared by 0.1 eV, and their lifetimes, which would smooth peaks and dips, are left out.", "A reflectance is a flat surface's at normal incidence, and the colour is that of its mirror reflection in daylight. They and ε are means over polarisations. The film is free-standing and has that mean ε, and the sunlight is AM1.5G. The sphere is far smaller than the wavelength, and a value for a range is a mean over photon energy.", "These are the figures of the magnetic order that is given, and can change much with that order. The plasma energy and colour can be far off if the moments are false.", "The lowest plasmon is taken as the first energy at which ε₁ rises through zero with an ε₂ under 2, or under 5 if that zero is sharp. The strongest peak of energy loss can lie far higher. Over 8 eV ε₁ often grazes zero, so the plasmon can be many eV wide, and another zero could have counted. Its energy hasn't been tested against measurement.", "The remaining notes are on the crystal's structure and ground state.", "r²SCAN puts the magnetic metals Cr, Fe and Co too low in energy beside many of their compounds, so one that has been made can seem unstable, most of all where that element is among its competing phases.", "r²SCAN can give a metal moments that are too large, or that the real one lacks, and can choose the wrong order."], "values": {"unscreened_plasma_energy_of_free_electrons_eV": 3.63, "least_unscreened_plasma_energy_over_polarisations_eV": 3.53, "polarisation_of_plasmon_and_onset": "none, as they are those of the mean ε", "lowest_plasmon_eV": 15.12, "interband_onset_eV": null, "reflectance_percent": {"450 nm": 54, "550 nm": 54, "633 nm": 54, "650 nm": 55}, "permittivity_at_633_nm": {"ε1": 8.7, "ε2": 26}, "interband_ε2": {"0.5 eV": 21, "0.75 eV": 18, "1 eV": 19, "1.25 eV": 23, "1.5 eV": 31, "2 eV": 25, "3 eV": 23, "5 eV": 11}, "colour_CIELAB": {"L*": 78, "a*": 0, "b*": 0, "C*": 0}, "sunlight_absorbed_by_an_opaque_piece_percent": 46, "daylight_through_a_10_nm_film_percent": 17, "width_of_hyperbolic_range_eV": 0.0, "absorption_of_a_small_sphere_in_water_um2_per_um3": {"400 to 700 nm": 9.2, "700 to 1350 nm": 3.1}, "mean_interband_ε2_from_800_to_2500_nm": 22}, "structure": {"cell": {"a": 4.323, "c": 6.172}, "sites": [["Hf", "1a", 0, 0, 0], ["Fe", "1d", 0.5, 0.5, 0.5], ["Ir", "4i", 0, 0.5, 0.2637], ["Zn", "1b", 0, 0, 0.5], ["Zn", "1c", 0.5, 0.5, 0]], "relaxed_in": "r²SCAN", "starting_structure": "a calculated one from the Open Quantum Materials Database"}, "ground_state": {"method": "r²SCAN", "program": "dft", "energy_above_hull_meV_per_atom": 22, "magnetic_order": "ferromagnetic"}, "notes_on_the_results": {"notes": ["The free electrons' plasma energy is 3.63 eV (3.7 across c and 3.5 along c). The mean ε₁ first rises through zero at 0.64 eV, but with an ε₂ of 25 that is too damped to count as a plasmon. The lowest zero that is sharp, or has little loss, is the plasmon at 15.12 eV.", "Up to 8 eV, the mean ε₂ of the transitions between bands has a local peak of 31 at 1.6 eV. It is already over 1 at 0.3 eV, the lowest energy that is looked at, so no onset is given. A clear window, in which it stays under 1 just above the plasmon, is looked for only where the plasmon lies under 5 eV.", "The absorption of a small sphere of it in water has no strong, clear peak between 0.5 and 5 eV, but rises to 49 μm² per μm³ by 5 eV. The sphere's plasmon needs ε₁ near −3.5 and a small ε₂.", "From 3.18 eV to 3.39 eV, ε₁ is negative for one polarisation and positive for another. But to count as hyperbolic it has to be larger in size than ε₂ in both, and no such range is 0.05 eV wide. Within that stretch it comes nearest at 3.28 eV, where ε is 0.41 + 19i across c and −1.8 + 22i along c."]}, "run_times": {"this_property": ["r²SCAN single point with independent-particle optics (8 atoms, 768 k-points, 384-point k-mesh for the optics, 136 bands, k·p interpolation between the k-points, spin-polarised): 2.5 min on 4 vCPUs (AMD EPYC)."]}}